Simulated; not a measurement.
{"formula": "KWF5", "space_group": "C2/c", "property": "effective masses", "method": {"name": "r²SCAN+U without spin–orbit coupling or phonons, as the bare bands' conductivity masses, averaged over each edge's carriers at 300 K", "program": "The DFT code and BoltzTraP2 26.3.1"}, "notes": ["A carrier's mass is the harmonic mean over directions.", "The distance to the next band is the least at one k-point, among the states within 0.1 eV of the edge.", "Spin–orbit coupling on its heavy atoms can change the masses markedly.", "The moments are held in their order, which a real crystal may have lost at 300 K. Another order, even of nearly the same energy, can halve or double a heavy mass.", "Values are capped at 50 mₑ. A heavier mass is only rough, and the interpolation's noise can make it far too light.", "These masses can depend strongly on the U, and with the same U two codes differed by a quarter in one of our tests. Real carriers in such a crystal may hop as small polarons, which are left out.", "Coordinates of k are in the reciprocal axes of the conventional cell.", "The remaining notes are on the crystal's structure and ground state.", "The gap in r²SCAN+U may be too narrow, but a U on Mo or W can also open a gap in a crystal that is really a metal.", "The magnetic orders were compared without spin–orbit coupling, which is strong on W, and can change which is lowest.", "r²SCAN+U can choose the wrong magnetic order, or give one to a crystal that really has none."], "caution": "Some of these results are doubtful; see the notes after them.", "values": {"electron_mass_mₑ": 49, "electron_masses_by_direction_mₑ": {"along a": 31, "along b": 36, "normal to the ab plane": "over 50"}, "electron_density_of_states_mass_mₑ": 22, "effective_density_of_conduction_states_at_300_K_per_cm3": 2.6e+21, "conduction_bottom_at": "zone-boundary point k = (0.5, 0.5, 0)", "distance_to_the_next_conduction_band_of_its_spin_eV": 0.97, "hole_mass_mₑ": "over 50", "hole_masses_by_direction_mₑ": {"along c": "over 50", "normal to the bc plane": "over 50", "along b": "over 50"}, "hole_density_of_states_mass_mₑ": 33, "effective_density_of_valence_states_at_300_K_per_cm3": 4.8e+21, "valence_top_at": "zone-boundary point k = (0.5, 0.5, −0.5)", "distance_to_the_next_valence_band_of_its_spin_eV": 0.27}, "structure": {"cell": {"a": 9.971, "b": 7.339, "c": 8.012, "beta": 115.18}, "sites": [["K", "4e", 0, 0.4647, 0.25], ["W", "4a", 0, 0, 0], ["F", "4e", 0, 0.0759, 0.25], ["F", "8f", 0.0108, 0.262, 0.9692], ["F", "8f", 0.2136, 0.0145, 0.6152]], "relaxed_in": "r²SCAN+U (U = 3 eV on W)", "starting_structure": "a calculated one from the Alexandria database"}, "ground_state": {"method": "r²SCAN+U", "program": "dft", "energy_above_hull_meV_per_atom": 16, "magnetic_order": "antiferromagnetic"}, "notes_on_the_results": {"notes": ["Electrons, whose edge lies at the zone-boundary point k = (0.5, 0.5, 0): 30.8 mₑ along a, 36.3 along b and 1400 normal to the ab plane, with a harmonic mean of 49.4. Their density-of-states mass, with all bands and valleys, is 22.1 mₑ. At the edge's own wavevector, the next band of its spin lies 1.05 eV higher. Among the states within 0.1 eV of the edge, that vertical distance falls to about 0.97 eV.", "Holes, whose edge lies at the zone-boundary point k = (0.5, 0.5, −0.5): 130 mₑ along c, 1300 normal to the bc plane and 2200 along b, with a harmonic mean of 330. Their density-of-states mass, with all bands and valleys, is 33.0 mₑ. At the edge's own wavevector, the next band of its spin lies 0.29 eV lower. Among the states within 0.1 eV of the edge, that vertical distance falls to about 0.27 eV.", "The remaining notes are on the crystal's structure and ground state.", "The lowest calculated mixture of competing phases rests on the fitted energy of W, with which that metal's compounds are usually off by 0.1 eV for each of its atoms, and seldom by over 0.3. Alloys and other metal-rich compounds of W are left out in r²SCAN+U, and one of them might lower the mixture."], "on_the_method": {"known_error": "We have no test on magnets or on bands as narrow as its electrons' and holes', whose masses depend strongly on the functional and the U, and whose real carriers often hop as small polarons."}}, "run_times": {"this_property": ["r²SCAN+U single point with band energies, 4 runs (14 atoms, 144 k-points, spin-polarised): from 20 s (bands at 320 k-points) to 62 s (bands at 109 k-points) on 16 vCPUs, summing to 2.9 min.", "BoltzTraP2, band interpolation and Boltzmann transport (14 atoms, 6 bands, 109 irreducible k-points): 4 s on 4 vCPUs (AMD EPYC).", "Together these used 47 vCPU-minutes."]}}